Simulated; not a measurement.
{"formula": "CrVO3", "space_group": "P1", "property": "Bader charges", "method": {"name": "r²SCAN+U (U = 1 eV on Cr and 1 eV on V), with Bader's analysis of the density", "program": "our DFT code", "known_error": "In our tests on over 100 crystals, our DFT code's and VASP's mean charges of an element differed by 0.01 e in the median, and by about 0.3 e at most, in perchlorates, where our DFT code's match a calculation with all the electrons."}, "notes": ["A Bader charge is not an oxidation state: in a salt it's usually smaller, and in an alloy it also counts how the atoms share the space.", "Our own script averages the atoms' charges, and gives any maximum of the density on a bond between two like atoms of a non-metal or metalloid to those atoms.", "The remaining notes are on the crystal's structure and ground state.", "In our tests on oxides, the gap in r²SCAN with a U missed measured ones by 0.5 eV on average, and was about as often too wide as too narrow.", "r²SCAN+U can choose the wrong magnetic order, or give one to a crystal that really has none."], "caution": "The crystal's structure or ground state is in some doubt; see the notes after the results.", "structure": {"cell": {"a": 5.008, "b": 5.411, "c": 8.637, "alpha": 74.75, "beta": 89.98, "gamma": 62.7}, "sites": [["Cr", "1a", 0, 0, 0], ["Cr", "1a", 0.0432, 0.9187, 0.3503], ["Cr", "1a", 0.5005, 0.0025, 0.5023], ["Cr", "1a", 0.7907, 0.4171, 0.6002], ["V", "1a", 0.2412, 0.5086, 0.75], ["V", "1a", 0.2994, 0.4049, 0.1015], ["V", "1a", 0.5414, 0.9097, 0.8513], ["V", "1a", 0.7507, 0.5101, 0.253], ["O", "1a", 0.0519, 0.2054, 0.148], ["O", "1a", 0.0526, 0.2071, 0.4557], ["O", "1a", 0.0799, 0.21, 0.7998], ["O", "1a", 0.4517, 0.7113, 0.0506], ["O", "1a", 0.4894, 0.7129, 0.3989], ["O", "1a", 0.4981, 0.7123, 0.7024], ["O", "1a", 0.5482, 0.2104, 0.649], ["O", "1a", 0.5524, 0.2069, 0.952], ["O", "1a", 0.5953, 0.2071, 0.3025], ["O", "1a", 0.9513, 0.7108, 0.5489], ["O", "1a", 1.0004, 0.7037, 0.8997], ["O", "1a", 0.9956, 0.7105, 0.2048]], "relaxed_in": "r²SCAN+U (U = 1 eV on Cr and 1 eV on V)", "starting_structure": "a calculated one from the Materials Project"}, "values": {"mean_charges_e": {"Cr": 1.86, "V": 1.95, "O": -1.27}, "mean_basin_volumes_Å3": {"Cr": 7.7, "V": 7.8, "O": 11.4}}, "ground_state": {"method": "r²SCAN+U", "program": "our DFT code", "energy_above_hull_meV_per_atom": 7, "magnetic_order": "ferrimagnetic", "kind_of_order_is_decided_in_this_method": false}, "notes_on_the_results": {"notes": ["The remaining notes are on the crystal's structure and ground state.", "The magnetic order is undecided, since the lowest states are too close to rank with confidence.", "The gap depends on the order: in r²SCAN+U and on the same k-points, another state, with opposed spins and no net moment, has a gap that is 0.31 eV wider."]}, "run_times": {"this_property": ["Our DFT code, r²SCAN+U single point with Bader charges (20 atoms, 224 k-points, spin-polarised): 1.8 min on 16 vCPUs (AMD EPYC)."]}}